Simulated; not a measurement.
{"formula": "Mg2MnSe3", "space_group": "Imm2", "property": "band gap", "method": {"name": "HSE06, without phonons or spin–orbit coupling", "program": "dft", "known_error": "In our tests on eight chalcogenides of divalent manganese, HSE06 missed the measured gap by 0.3 eV on average, and was about 1 eV too narrow in the one oxide."}, "notes": ["Whether the gap is direct is judged in the zone of the magnetic cell, which is twice as large as the crystal's primitive cell and folds its bands.", "Excitations within a partly filled d shell can absorb light far below this gap.", "The remaining notes are on the crystal's structure and ground state.", "r²SCAN+rVV10 can choose the wrong magnetic order, or give one to a crystal that really has none."], "structure": {"cell": {"a": 4.164, "b": 12.519, "c": 5.9}, "sites": [["Mg", "4d", 0, 0.3338, 0], ["Mn", "2a", 0, 0, -0.0005], ["Se", "2b", 0, 0.5, 0.2555], ["Se", "4d", 0, 0.1653, 0.2475]], "relaxed_in": "r²SCAN+rVV10", "starting_structure": "a calculated one from the Alexandria database"}, "values": {"band_gap_eV": 3.39, "gap_type": "indirect, but nearly direct", "least_direct_gap_eV": 3.4}, "ground_state": {"method": "r²SCAN+rVV10", "program": "dft", "energy_above_hull_meV_per_atom": 32, "band_gap_eV": 2.8, "magnetic_order": "antiferromagnetic"}, "run_times": {"this_property": ["HSE06 single point with band energies (12 atoms, 30 k-points, bands at 4 k-points, spin-polarised): 67 s on 16 vCPUs (AMD EPYC)."]}}